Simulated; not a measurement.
{"material": "amorphous Si₂₉Se₇₁", "nominal_atomic_percent": {"Se": 71.0, "Si": 29.0}, "how_its_cells_were_made": "A learned potential (a NEP) cooled 6 melts of about 100 atoms (starting temperature 1200 K) at 0.7 K/ps, under 0.3 GPa, and another, PET-MAD, annealed them. VASP, in r²SCAN+rVV10 without spin, then relaxed each glass's atoms and volume at 0 K. The melts were cooled under a load, which was chosen to bring six trial glasses near their measured densities. So fast a quench leaves more disorder than a real glass has, and the composition may really crystallise or unmix.", "cell": "Number 6 of 6. One cell's values scatter about the glass's.", "atoms_in_the_cell": {"Se": 71, "Si": 29}, "structure": {"method": "A learned potential's quench, last relaxed in r²SCAN+rVV10 by our DFT code.", "cubic_cell_side_angstrom": 14.446, "positions_angstrom": {"Se": [[1.56, 10.66, 6.93], [6.11, 6.3, 2.43], [9.67, 0.88, 1.25], [12.28, 10.17, 7.0], [3.88, 7.54, 7.92], [8.82, 5.44, 7.48], [4.03, 9.01, 4.19], [4.56, 2.32, 12.76], [5.54, 11.63, 2.4], [2.41, 13.29, 13.14], [9.74, 8.27, 1.13], [10.54, 4.2, 2.09], [12.3, 4.55, 6.39], [7.76, 13.79, 4.44], [0.4, 7.34, 6.24], [6.03, 8.27, 1.08], [4.69, 12.14, 9.87], [13.42, 6.45, 1.07], [6.83, 13.06, 12.71], [5.84, 7.13, 6.68], [11.12, 7.71, 4.44], [9.83, 11.46, 11.01], [11.34, 3.64, 9.96], [9.88, 9.19, 12.05], [5.8, 5.53, 10.54], [5.58, 5.13, 5.56], [13.24, 13.84, 12.93], [8.45, 6.03, 10.97], [11.68, 1.35, 4.26], [4.56, 6.02, 13.7], [0.5, 12.9, 9.79], [7.54, 2.95, 3.66], [13.59, 1.58, 7.75], [6.9, 9.07, 9.56], [9.52, 1.88, 7.11], [2.21, 12.43, 3.65], [1.63, 4.19, 6.44], [14.19, 9.79, 3.71], [9.88, 0.46, 12.45], [10.6, 0.04, 10.19], [9.76, 11.92, 0.31], [14.44, 5.3, 9.51], [14.37, 9.08, 9.77], [1.87, 0.64, 0.15], [1.32, 8.01, 13.42], [7.49, 3.71, 14.37], [1.32, 4.19, 13.64], [4.11, 3.27, 1.92], [5.01, 11.74, 6.2], [13.31, 2.39, 0.84], [10.71, 11.14, 3.72], [2.31, 6.36, 2.28], [11.3, 7.26, 8.75], [6.84, 12.88, 9.07], [8.29, 7.41, 12.72], [7.71, 8.94, 4.36], [3.29, 4.91, 10.5], [13.44, 13.28, 2.06], [13.52, 13.04, 5.64], [4.56, 0.77, 4.54], [12.39, 6.69, 12.13], [5.75, 3.37, 7.15], [3.85, 8.79, 11.31], [7.77, 2.71, 10.06], [6.15, 0.27, 7.84], [6.15, 0.41, 1.15], [12.85, 10.04, 14.09], [0.88, 1.62, 4.09], [2.49, 0.68, 7.41], [6.22, 10.81, 13.02], [1.14, 1.69, 10.93]], "Si": [[14.07, 0.27, 0.41], [4.11, 11.28, 4.16], [5.92, 9.46, 2.99], [9.73, 9.12, 3.29], [8.7, 2.92, 1.69], [10.97, 5.06, 8.2], [3.41, 4.35, 12.67], [6.51, 0.93, 3.37], [5.59, 2.5, 0.35], [0.92, 1.99, 6.37], [14.3, 9.19, 7.47], [5.5, 10.29, 10.9], [12.17, 9.7, 4.76], [11.44, 2.09, 2.11], [0.82, 0.57, 8.96], [13.18, 7.13, 10.02], [14.27, 5.36, 7.24], [9.07, 12.75, 12.71], [7.92, 3.37, 7.85], [13.53, 7.87, 13.73], [10.57, 9.88, 14.19], [13.59, 0.13, 3.95], [0.64, 11.47, 4.99], [5.15, 7.6, 9.83], [9.83, 2.03, 9.36], [4.23, 5.48, 1.43], [5.87, 13.78, 5.75], [0.75, 14.04, 11.75], [1.13, 6.17, 0.35]]}}, "density": {"method": "The volume that VASP's r²SCAN+rVV10 gave after the learned potential's quench.", "known_error": "It was about 4% under the measured density in 32 chalcogenide glasses and films.", "g_per_cm3": 3.54}, "thermal_conductivity": {"method": "Calculated by the harmonic theory of Allen and Feldman, in r²SCAN+rVV10 without spin, by our plane-wave PAW DFT code. That relaxed the cell's atoms again at its volume, to 0.003 eV/Å, and found its force constants by perturbation theory, at 300 eV and Γ. They were interpolated to 4×4×4 wavevectors, with the long-ranged forces of the Born charges. A mode's diffusivity sums its couplings to the others by the heat flux, and we gave that sum's delta function a Gaussian's standard deviation of 0.46 meV, which is four spacings of the lower half of the modes. The modes have Bose–Einstein statistics, and the structure is frozen at every temperature. Anharmonicity, the long free paths of sound waves, any electrons' heat and a film's interfaces are left out.", "known_error": "It usually reads low, and it failed its check on changes. For about 35 chalcogenide glasses and films at room temperature, it gave a median of about 0.75 of the measured value, and 0.6 to 1.15 for eight in ten. Most bulk selenides read about 0.7, as did Ge₂Sb₂Te₅, the best-measured film, while one laboratory's films and two Te-rich glasses mostly read high. It followed the changes among bulk Ge–Ga–Se glasses, but among like tellurides it did worse than assuming none. Other temperatures are unchecked, and many such glasses soften or crystallise below 600 K.", "at_300_k_w_per_m_k": 0.175, "along_x_y_and_z_at_300_k_w_per_m_k": [0.181, 0.178, 0.166], "by_temperature_w_per_m_k": {"100 K": 0.137, "150 K": 0.153, "200 K": 0.164, "250 K": 0.171, "300 K": 0.175, "400 K": 0.18, "500 K": 0.183, "600 K": 0.184}}, "dielectric_response": {"method": "Perturbation theory in r²SCAN+rVV10 by our DFT code, on one shifted k-point, with the ions' part from the harmonic modes at Γ. One soft mode can dominate that part in a cell.", "known_error": "These weren't checked against measurements, and defect levels in a quenched cell's gap can inflate them. In 99 chalcogenide cells the electronic constant was a median 6% above that of a method in VASP, and the static one 9%.", "electronic_dielectric_constant": 5.33, "static_dielectric_constant": 7.21, "mean_born_charges_e": {"Se": -0.95, "Si": 2.32}}, "run_times": ["r²SCAN+rVV10 relaxation, perturbation theory with a field and Allen–Feldman sums in our DFT code (100 atoms): 898 s on 16 vCPUs (AMD EPYC)."]}